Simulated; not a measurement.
{"formula": "Ag2O(SO4)", "space_group": "C2/m", "property": "band gap under pressure", "method": {"name": "r²SCAN, from cells of slightly less and more volume with the shape and atoms relaxed, at 0 K", "program": "dft", "known_error": "In our tests of r²SCAN on nine mostly stiff crystals without moments, the gap's dE/d ln V was on average 1.0 eV from the measured one and its dE/dP 7 meV per GPa, though a soft crystal's error per GPa can be many times that."}, "caution": "Some of these results are doubtful; see the notes after them.", "structure": {"cell": {"a": 10.129, "b": 6.877, "c": 7.872, "beta": 121.15}, "sites": [["Ag", "4e", 0.25, 0.25, 0], ["Ag", "4i", 0.0937, 0, 0.2502], ["S", "4i", 0.4276, 0, 0.702], ["O", "4i", 0.1428, 0, 0.9879], ["O", "4i", 0.3382, 0, 0.7987], ["O", "4i", 0.3315, 0, 0.4847], ["O", "8j", 0.0285, 0.3211, 0.7579]], "relaxed_in": "r²SCAN", "starting_structure": "a calculated one from the Open Quantum Materials Database"}, "values": {"gap_slope_with_pressure_meV_per_GPa": 10.1, "gap_slope_with_log_volume_eV": -0.37, "least_direct_gap_slope_with_log_volume_eV": -0.43, "hydrostatic_bulk_modulus_GPa": 36.4}, "ground_state": {"method": "r²SCAN", "program": "dft", "energy_above_hull_meV_per_atom": 89, "band_gap_eV": 0.06, "magnetic_order": "none"}, "notes_on_the_results": {"notes": ["With 1% less and more volume (steps of 0.01 in ln V), and the shape and atoms relaxed, the pressure changes by +0.38 and −0.35 GPa, which is a bulk modulus of 36.4 GPa. Each 1% of volume changes a by 0.23%, b by 0.13% and c by 0.93%, and the angles too.", "The r²SCAN gap changes by +4 meV when squeezed and by −3 meV when stretched, so dE/d ln V is −0.37 eV and dE/dP is 10.1 meV per GPa.", "The least direct gap changes by +5 meV when squeezed and by −4 meV when stretched, so its dE/d ln V is −0.43 eV and its dE/dP is 11.9 meV per GPa.", "Its elastic constants didn't settle whether the structure is mechanically stable, and these results are for it with its symmetry kept.", "A slope of under 1 eV in the volume is within the method's error, so even its sign is unsure.", "The remaining notes are on the crystal's structure and ground state.", "In r²SCAN, a gap as narrow as this crystal's is often half the real one, or less."]}, "run_times": {"this_property": ["r²SCAN relaxation in a fixed cell, 9 runs (16 atoms, 384 k-points): from 17 s (4 steps) to 59 s (6 steps) on 16 vCPUs, summing to 5.5 min.", "r²SCAN single point with band energies, 3 runs (16 atoms, 192 k-points): from 21 s (bands at 302 k-points) to 30 s (bands at 303 k-points) on 16 vCPUs, summing to 80 s.", "Together these used 1.8 vCPU-hours."]}}